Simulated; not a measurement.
{"formula": "SrO3", "space_group": "Aea2", "property": "phonon spectrum", "method": {"name": "harmonic phonons by finite displacements in r²SCAN", "program": "The DFT code for the forces and phonopy 4.13 for the interpolation, with our own scripts for the force constants and sums", "known_error": "In our tests of r²SCAN on insulators without moments, the highest optical frequency at Γ, without any longitudinal shift, was typically 1.3% from the measured one (91 crystals) and the entropy at 298 K 1.2% (62), with nine in ten within about 6 and 4%, but one soft polar mode was 30% too low."}, "notes": ["The force constants are from frozen waves at 10 distinct wavevectors, on a superlattice that is at least 11 Å across.", "The LO–TO splitting is from Born charges and ε∞ found by perturbation theory with r²SCAN.", "The sums over the modes are given whether or not the crystal survives to each temperature, and leave out anharmonicity and thermal expansion.", "An instability between the calculated wavevectors could be missed, as could a weak one to a uniform strain.", "The Debye temperature is that of a Debye spectrum with the same mean frequency, and can lie far from the usual one, which rests on the sound waves.", "The dispersion's lines are in the reciprocal axes of the conventional cell, and run from Γ up to the wave that doubles the primitive cell. A point with * is interpolated, which is least sure for the lowest branches, and can make a real mode imaginary. At ζ = 0 the longitudinal modes have their shift for that direction.", "Wavevectors q are in the reciprocal axes of the conventional cell.", "The remaining notes are on the crystal's structure and ground state.", "The gap in r²SCAN is typically 20 to 30% too narrow, by our tests."], "structure": {"cell": {"a": 5.862, "b": 6.533, "c": 5.952}, "sites": [["Sr", "4a", 0, 0, 0], ["O", "4a", 0, 0, 0.4729], ["O", "8b", 0.1199, 0.1432, 0.6168]], "relaxed_in": "r²SCAN", "starting_structure": "a calculated one, made by putting other elements into a structure from the Materials Project or the Crystallography Open Database and relaxing it with the learned potential PET-OMat"}, "values": {"has_imaginary_modes": false, "highest_frequency_cm-1": 917, "optical_frequencies_at_gamma_cm-1": [63, 111, 126, 128, 150, 161, 163, 208, 218, 265, 274, 300, 315, 323, 327, 544, 554, 740, 743, 910, 917], "frequencies_at_zone_boundary_cm-1": {"q = (1/2, 1/2, 1/2)": [47, 47, 80, 80, 115, 115, 160, 160, 193, 193, 227, 227, 276, 276, 305, 305, 336, 336, 551, 551, 748, 748, 910, 910], "q = (1/2, 0, 0)": [67, 67, 72, 72, 107, 107, 132, 132, 168, 168, 213, 213, 274, 274, 309, 309, 358, 358, 548, 548, 747, 747, 913, 913], "q = (0, 1/2, 1/2)": [80, 80, 104, 104, 118, 118, 150, 150, 163, 163, 233, 233, 270, 270, 308, 308, 337, 337, 552, 552, 748, 748, 911, 911], "q = (1/2, 0, 1)": [82, 82, 128, 128, 134, 134, 144, 144, 176, 176, 222, 222, 265, 265, 307, 307, 322, 322, 560, 560, 745, 745, 908, 908], "q = (0, 0, 1)": [84, 87, 93, 94, 108, 137, 164, 171, 176, 178, 214, 237, 257, 261, 301, 313, 319, 322, 558, 563, 739, 749, 907, 909]}, "dispersion_cm-1": {"(ζ, 0, 0)": {"ζ = 0": [0, 0, 0, 87, 111, 126, 138, 150, 163, 189, 208, 218, 265, 276, 300, 315, 327, 389, 544, 554, 740, 754, 910, 917], "ζ = 1/8*": [19, 20, 31, 86, 108, 127, 137, 148, 163, 186, 209, 218, 266, 276, 301, 314, 329, 387, 544, 554, 741, 753, 910, 917], "ζ = 1/4*": [37, 39, 60, 83, 99, 126, 136, 141, 163, 180, 210, 217, 269, 276, 304, 313, 336, 380, 545, 552, 742, 752, 911, 916], "ζ = 3/8*": [55, 55, 77, 86, 87, 122, 133, 134, 165, 173, 211, 215, 272, 275, 307, 311, 346, 370, 546, 550, 745, 750, 912, 915], "ζ = 1/2": [67, 67, 72, 72, 107, 107, 132, 132, 168, 168, 213, 213, 274, 274, 309, 309, 358, 358, 548, 548, 747, 747, 913, 913]}, "(0, ζ, 0)": {"ζ = 0": [0, 0, 0, 63, 111, 128, 138, 154, 161, 180, 208, 218, 270, 274, 300, 323, 327, 380, 544, 554, 743, 764, 910, 917], "ζ = 1/4*": [27, 35, 66, 85, 118, 128, 137, 149, 162, 176, 210, 220, 268, 274, 303, 318, 328, 373, 545, 555, 744, 762, 910, 916], "ζ = 1/2": [53, 64, 110, 114, 120, 133, 136, 144, 166, 174, 212, 224, 265, 272, 308, 310, 326, 354, 549, 557, 744, 758, 909, 912], "ζ = 3/4*": [75, 80, 103, 104, 118, 132, 159, 159, 173, 175, 213, 232, 260, 266, 303, 313, 318, 334, 555, 561, 741, 752, 909, 909], "ζ = 1": [84, 87, 93, 94, 108, 137, 164, 171, 176, 178, 214, 237, 257, 261, 301, 313, 319, 322, 558, 563, 739, 749, 907, 909]}, "(0, 0, ζ)": {"ζ = 0": [0, 0, 0, 63, 111, 126, 128, 150, 161, 163, 218, 265, 274, 290, 315, 317, 323, 327, 544, 564, 740, 743, 910, 917], "ζ = 1/4*": [29, 35, 67, 74, 112, 130, 134, 145, 162, 163, 221, 265, 272, 287, 311, 315, 322, 326, 546, 563, 740, 744, 909, 916], "ζ = 1/2": [58, 63, 94, 109, 121, 126, 135, 148, 167, 169, 223, 264, 268, 271, 303, 315, 320, 324, 552, 560, 739, 746, 908, 913], "ζ = 3/4*": [80, 84, 96, 102, 106, 137, 154, 164, 173, 175, 218, 248, 261, 262, 301, 314, 319, 323, 558, 560, 739, 748, 908, 910], "ζ = 1": [84, 87, 93, 94, 108, 137, 164, 171, 176, 178, 214, 237, 257, 261, 301, 313, 319, 322, 558, 563, 739, 749, 907, 909]}}, "density_of_states": {"bin_width_cm-1": 50, "percent_of_modes": [2, 12, 14, 14, 8, 9, 16, 1, 0, 0, 2, 7, 0, 0, 7, 1, 0, 0, 8]}, "mean_frequency_cm-1": 329, "mean_frequency_by_element_cm-1": {"Sr": 136, "O": 394}, "debye_temperature_of_the_mean_frequency_K": 632, "widest_gap_cm-1": 175, "branch_groups": [{"branches": 10, "range_cm-1": [0, 193], "kinetic_energy_percent": {"Sr": 50, "O": 50}}, {"branches": 4, "range_cm-1": [208, 290], "kinetic_energy_percent": {"O": 85, "Sr": 15}}, {"branches": 4, "range_cm-1": [300, 389], "kinetic_energy_percent": {"O": 91}}, {"branches": 2, "range_cm-1": [544, 564], "kinetic_energy_percent": {"O": 100}}, {"branches": 2, "range_cm-1": [739, 764], "kinetic_energy_percent": {"O": 100}}, {"branches": 2, "range_cm-1": [907, 917], "kinetic_energy_percent": {"O": 100}}], "zero_point_energy_meV_per_atom": 61.2, "vibrational_free_energy_meV_per_atom": {"50 K": 61, "100 K": 58, "200 K": 45, "298 K": 24, "600 K": -78, "1000 K": -269}, "vibrational_entropy_J_per_K_mol_atoms": {"50 K": 2.4, "100 K": 7.6, "200 K": 17.1, "298 K": 24.4, "600 K": 39.5, "1000 K": 51.6}, "isochoric_heat_capacity_J_per_K_mol_atoms": {"50 K": 4.7, "100 K": 10.6, "200 K": 16.7, "298 K": 19.6, "600 K": 23.1, "1000 K": 24.2}, "isochoric_specific_heat_at_298_K_J_per_g_K": 0.58, "mean_on_site_force_constant_N_per_m": {"Sr": 124, "O": 213}, "rms_displacement_along_one_axis_at_298_K_Å": {"Sr": 0.112, "O": 0.128}, "rms_displacement_along_one_axis_at_0_K_Å": {"Sr": 0.044, "O": 0.067}, "rms_displacement_by_axis_at_298_K_Å": {"Sr": {"a": 0.123, "b": 0.107, "c": 0.104}, "O": {"a": 0.139, "b": 0.125, "c": 0.121}}}, "ground_state": {"method": "r²SCAN", "program": "dft", "energy_above_hull_meV_per_atom": 71, "magnetic_order": "none"}, "notes_on_the_results": {"notes": ["The optical frequencies at Γ are without the shift of the longitudinal modes, which takes none above the highest.", "The zone's boundary is listed only where a wave doubles the cell. The softest mode there has 81% of its kinetic energy on Sr and 19% on O. Sr moves furthest."]}, "run_times": {"this_property": ["r²SCAN single point, 58 runs: from 11 s (8 atoms, 128 k-points) to 24 s (16 atoms, 64 k-points) on 4 vCPUs (AMD EPYC), summing to 18 min.", "r²SCAN single point, 25 runs (32 atoms, 32 k-points): 9 to 20 s each on 16 vCPUs (AMD EPYC), summing to 5.4 min.", "r²SCAN DFPT permittivity and Born charges with their ground state (8 atoms, 128 k-points, further k-points of its own for the field's response): 19 s on 4 vCPUs (Intel Xeon 6975P-C).", "phonopy, phonon spectrum and thermal properties from given force constants (8 atoms): 3 s on 4 vCPUs (AMD EPYC).", "phonopy, phonon density of states from given force constants (8 atoms): 2 s on 4 vCPUs (AMD EPYC).", "phonopy, phonon dispersion from given force constants (8 atoms): 2 s on 4 vCPUs (AMD EPYC).", "Together these used 2.7 vCPU-hours."]}}